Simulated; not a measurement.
{"formula": "Rb3PO4", "space_group": "Pnma", "property": "orbital make-up of the electronic states", "method": {"name": "r²SCAN, with Löwdin's projections of the states", "program": "our DFT code", "known_error": "In our tests on 61 crystals, our DFT code and VASP agreed within 0.05 eV on a centre and 1 point on a share nine times in ten, but another choice of orbitals often changes a share by 10 to 60% of itself, and typically moves a centre by 0.1 eV, or by 0.3 for an early metal's d and 0.7 for a metal's p."}, "notes": ["Our DFT code projects the states on free atoms' orbitals, made orthogonal by Löwdin's method, and our own script averages over energy, so counts and shares are approximate.", "A shell's centre is the mean energy of the middle 80% of its filled states, over all its element's atoms, and its marks are the means around their 10% and 90% points. Its count includes its share of the bonds, so a formally empty shell has one too.", "What a shell has below the lowest energy that is counted, as in the 2s bands of N, O and F, is left out, so its count can be short.", "Energies are from the valence-band top, and states are counted down to −12 eV, or −17 for Rb 4p. A shell may have gaps between its marks, so its centre is a mean and needn't be a level. Weight in a distant band can pull a mark far out, and the centre too.", "The shares of the highest filled and the lowest empty state are means over any states that are degenerate with them. Those within 0.3 eV can differ, since a flatter band nearby can outweigh that state.", "These states are calculated without spin–orbit coupling, which would split Rb 4p.", "The remaining notes are on the crystal's structure and ground state.", "The gap in r²SCAN is typically 20 to 30% too narrow, by our tests."], "caution": "Some of these results are doubtful; see the notes after them.", "values": {"filled_shells": {"Rb 4p": {"electrons_per_atom": 6.0, "centre_eV": -9.48, "lower_mark_eV": -10.0, "upper_mark_eV": -9.1}, "P 3p": {"electrons_per_atom": 1.1, "centre_eV": -4.19, "lower_mark_eV": -4.6, "upper_mark_eV": -3.0}, "O 2p": {"electrons_per_atom": 5.2, "centre_eV": -1.93, "lower_mark_eV": -4.9, "upper_mark_eV": -0.1}}, "shares_within_0.3_eV_of_the_valence_band_top_percent": {"O 2p": 98, "the rest": 2}, "shares_within_0.3_eV_of_the_conduction_band_bottom_percent": {"O 2p": 2, "the rest": 98}, "shares_of_the_highest_filled_state_percent": {"O 2p": 98, "the rest": 2}, "shares_of_the_lowest_empty_state_percent": {"the rest": 100}}, "structure": {"cell": {"a": 11.674, "b": 8.439, "c": 6.188}, "sites": [["Rb", "4c", 0.0716, 0.25, 0.1369], ["Rb", "8d", 0.1438, 0.0076, 0.6913], ["P", "4c", 0.3856, 0.25, 0.7805], ["O", "4c", 0.2722, 0.25, 0.9119], ["O", "4c", 0.4875, 0.25, 0.9427], ["O", "8d", 0.1084, 0.5988, 0.1385]], "relaxed_in": "r²SCAN", "starting_structure": "a calculated one from the Materials Project"}, "ground_state": {"method": "r²SCAN", "program": "our DFT code", "energy_above_hull_meV_per_atom": 0, "magnetic_order": "none"}, "notes_on_the_results": {"notes": ["The highest energy at which Rb 4p holds most of the states is −9.02 eV, and the next band begins 2.30 eV above that.", "The rest of the states lies in shells that aren't named, such as most elements' outer s, or in no orbital, as between the atoms. At the conduction-band bottom it is so large that the named shells are a poor description. Most metals' empty p shells aren't projected on, so their neighbours' counts and shares take in part of that weight."]}, "run_times": {"this_property": ["Our DFT code, r²SCAN single point with density of states (32 atoms, 36 k-points, 315-point k-mesh for the density of states): 48 s on 16 vCPUs (AMD EPYC)."]}}